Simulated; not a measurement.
{"formula": "Rb2Zr6O13", "space_group": "C2/m", "property": "band gap", "method": {"name": "HSE06, without phonons or spin–orbit coupling, but for the values that name the coupling", "program": "dft"}, "notes": ["Coordinates of k are in the reciprocal axes of the conventional cell."], "structure": {"cell": {"a": 17.059, "b": 4.022, "c": 9.856, "beta": 99.17}, "sites": [["Rb", "4i", 0.4562, 0, 0.2507], ["Zr", "4i", 0.1131, 0, 0.093], ["Zr", "4i", 0.1706, 0, 0.4349], ["Zr", "4i", 0.2319, 0, 0.7767], ["O", "2a", 0, 0, 0], ["O", "4i", 0.0783, 0, 0.2899], ["O", "4i", 0.1376, 0, 0.6185], ["O", "4i", 0.1639, 0, 0.9161], ["O", "4i", 0.2357, 0, 0.2429], ["O", "4i", 0.293, 0, 0.5731], ["O", "4i", 0.3545, 0, 0.8832]], "relaxed_in": "r²SCAN", "starting_structure": "a guess, made by putting other elements into another crystal's structure, and relaxing or resizing it with learned potentials"}, "values": {"band_gap_eV": 6.05, "gap_type": "indirect, but nearly direct", "valence_top_at": "zone-boundary point k = (0.5, 0.5, 0)", "conduction_bottom_at": "zone-boundary point k = (0.5, 0.5, −0.5)", "least_direct_gap_eV": 6.07, "least_direct_gap_at": "zone-boundary point k = (0.5, 0.5, −0.5)", "band_gap_with_spin_orbit_eV": 6.05}, "ground_state": {"method": "r²SCAN", "program": "dft", "energy_above_hull_meV_per_atom": 15, "band_gap_eV": 4.97, "magnetic_order": "none"}, "notes_on_the_results": {"notes": ["Spin–orbit coupling doesn't change the gap in r²SCAN on this structure, and so is taken not to change HSE06's."], "on_the_method": {"known_error": "In our tests on 19 crystals other than halides to which it gave over 6 eV, HSE06 missed the measured gap, mostly an edge of absorption, by 0.65 eV on average, and was usually too narrow."}}, "run_times": {"this_property": ["HSE06 single point with band energies (21 atoms, 25 k-points, bands at 6 k-points): 39 s on 16 vCPUs (Intel Xeon).", "r²SCAN+SOC single point with band energies (21 atoms, 36 k-points, with a search for the band edges over many further k-points): 48 s on 16 vCPUs (Intel Xeon).", "Together these used 23 vCPU-minutes.", "Of these, the runs added for a study of the band edges with spin–orbit coupling (methods run: r²SCAN+SOC) used 13 vCPU-minutes.", "A calculation may also rest on runs that weren't added for it."]}}